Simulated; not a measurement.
{"formula": "Y4Sb2AsTe", "space_group": "P2/m", "property": "Mössbauer parameters", "of": {"nucleus": "121Sb"}, "method": {"name": "r²SCAN+rVV10", "program": "dft", "known_error": "In our tests its isomer shifts missed 16 measured ones by 0.5 mm/s on average, and its quadrupole couplings missed 83 measured ones of various elements, three of them Sb's, by 10% in the median."}, "notes": ["The parameters are for atoms at rest. Velocities are for the γ ray of 37.13 keV. The coupling is eQVzz, for the ground level's tabulated quadrupole moment Q of −543 mb (Stone, IAEA, INDC(NDS)-0833, 2021). A site's number counts its element's sites in the structure's order.", "The isomer shift is against InSb, from the density at the nucleus by a straight line that is fitted to the measured shifts of 16 sites. In our tests that line put InSb itself at +0.47 mm/s, and not at zero. How well it ranks similar crystals hasn't been tested.", "Spin–orbit coupling is left out, which can move the gradients at and beside Sb and Te. In our tests it moved some heavy elements' by next to nothing, and Bi's in Bi₂Se₃ by over half."], "values": {"sites": {"Sb1": {"isomer_shift_mm_per_s": 1.62, "quadrupole_coupling_mm_per_s": -0.62, "Vzz_1e21_V_per_m2": 1.41, "asymmetry": 0.32, "Vzz_axis": "at 47° to its shortest bond (to Y)"}, "Sb2": {"isomer_shift_mm_per_s": 1.57, "quadrupole_coupling_mm_per_s": -0.91, "Vzz_1e21_V_per_m2": 2.08, "asymmetry": 0.15, "Vzz_axis": "at 74° to its shortest bond (to Y)"}}, "mean_isomer_shift_mm_per_s": 1.59}, "structure": {"cell": {"a": 7.435, "b": 4.291, "c": 7.464, "beta": 109.42}, "sites": [["Y", "2m", 0.2591, 0, 0.7646], ["Y", "2n", 0.2507, 0.5, 0.237], ["Sb", "1a", 0, 0, 0], ["Sb", "1f", 0, 0.5, 0.5], ["As", "1e", 0.5, 0.5, 0], ["Te", "1g", 0.5, 0, 0.5]], "relaxed_in": "r²SCAN+rVV10", "starting_structure": "a calculated one from the Alexandria database"}, "ground_state": {"method": "r²SCAN+rVV10", "program": "dft", "energy_above_hull_meV_per_atom": 35, "magnetic_order": "none"}, "notes_on_the_results": {"notes": ["By Löwdin's projections, Sb1's valence shell holds 1.49 s and 3.99 p electrons, of which the p orbital along the axis of Vzz holds 1.33 electrons, and the two across it 1.33 each on average; Sb2's valence shell holds 1.54 s and 4.04 p electrons, of which the p orbital along the axis of Vzz holds 1.34 electrons, and the two across it 1.35 each on average. These counts move charge from anions to cations, so they compare only between sites with like neighbours, and to about 0.03 electron. In our tests an imbalance of under 0.2 electron followed the gradient poorly. In a few test crystals an s electron was worth about −19 mm/s of shift, and a p electron +1."]}, "run_times": {"this_property": ["r²SCAN+rVV10 single point with electric field gradients, 2 runs (8 atoms): 22 s (864 k-points) and 43 s (1,760 k-points) on 16 vCPUs (AMD EPYC).", "r²SCAN+rVV10 single point (8 atoms, 384 k-points): 14 s on 16 vCPUs (AMD EPYC).", "Together these used 21 vCPU-minutes."]}}